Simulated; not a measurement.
{"formula": "NaNiO2", "space_group": "C2/m", "property": "the elastic constants, and the bulk, shear and Young's moduli, in a hybrid", "method": {"name": "small strains in a hybrid, starting from the crystal as relaxed in r²SCAN0", "program": "dft", "run_in": "r²SCAN0", "as_run": ["The DFT code strained the relaxed crystal in r²SCAN0. Its stresses aren't corrected for its coarse k-mesh, since we make no such correction for a magnetic insulator."], "by_quantity": ["bulk modulus: r²SCAN0, Hill's mean"], "in_general": "The crystal is strained slightly along each independent direction, in the hybrid that relaxed it and its own magnetic order. Each cell's atoms are relaxed on a coarse k-mesh, and r²SCAN's change of stress on a fine one corrects for that, except in a magnetic or correlated insulator, or where a strain nearly closes r²SCAN's gap. The moduli are Hill's means at 0 K. The DFT code relaxes the crystal and each strained cell's atoms, and gives the stresses. Our own scripts combine them and fit the constants."}, "notes": ["The DFT code strained the relaxed crystal in r²SCAN0. Its stresses aren't corrected for its coarse k-mesh, since we make no such correction for a magnetic insulator."], "structure": {"cell": {"a": 5.297, "b": 2.789, "c": 5.55, "beta": 110.93}, "sites": [["Na", "2a", 0, 0, 0], ["Ni", "2d", 0, 0.5, 0.5], ["O", "4i", 0.2116, 0, 0.6962]], "relaxed_in": "r²SCAN0", "starting_structure": "a measured one from the Crystallography Open Database"}, "values": {"bulk_modulus_in_GPa": 137, "shear_modulus_in_GPa": 92, "Young's_modulus_in_GPa": 225}, "notes_on_the_results": {"notes": ["Elastic constants in GPa (atoms relaxed under strains of about 1%, x along a and y in the plane of a and b): C₁₁ = 233, C₁₂ = 75.7, C₁₃ = 59.6, C₂₂ = 392, C₂₃ = 72.1, C₃₃ = 238, C₄₄ = 77.7, C₅₅ = 78.8, C₆₆ = 103, C₁₅ = 3.2, C₂₅ = 23.9, C₃₅ = 12.1, C₄₆ = 23.8.", "A polycrystal, by Hill's mean: bulk modulus 137 GPa, shear modulus 91.8 GPa, Young's modulus 225 GPa, Poisson's ratio 0.23."]}, "run_times": {"this_calculation": ["r²SCAN0 relaxation in a fixed cell for the elastic constants, 9 runs (16 atoms, 56 k-points, spin-polarised): from 33 s (1 step) to 2.6 min (4 steps) on 16 vCPUs, summing to 12 min."]}}